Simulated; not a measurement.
{"formula": "Y6Pt13Al4", "space_group": "Im-3m", "property": "surface energy and work function", "of": {"face": "(2 1 1)", "termination": "Pt, with Y at 0.15 Å, half a plane of Al at 0.55 Å and Y2Pt2 at 1.28 Å beneath it as cut"}, "method": {"name": "r²SCAN on a slab", "program": "dft", "known_error": "In our r²SCAN tests, work functions were 0.2 eV too low on average and up to 0.7 (37 faces of 16 crystals), and five elements' mean surface energies within 21% of measurement; compounds' are untested."}, "notes": ["The surface stress is rough: in our test on one face of a metal, it went from 0.8 to 1.9 N/m with the mesh and the thickness.", "The cut isn't flat, but goes round some atoms.", "The cut breaks 21.8 Y–Pt (3.05 to 3.06 Å), 7.3 Pt–Al (2.55 Å) and 7.3 Pt–Pt (2.75 Å) bonds per nm², for the two new faces together.", "The slab is bare and stoichiometric. A learned potential (PET-OMat) chose its cut and starting positions, from which r²SCAN relaxed it. A reconstruction may have been missed, and no other thickness was tried.", "The values leave out spin–orbit coupling."], "values": {"surface_energy_J_per_m2": 1.78, "work_function_eV": 3.7, "tensile_surface_stress_averaged_over_directions_N_per_m": 1.2, "outer_atoms_move_out_from_slab_middle_A": {"Pt": -0.2}}, "structure": {"cell": {"a": 9.486}, "sites": [["Y", "12e", 0.3005, 0, 0], ["Pt", "2a", 0, 0, 0], ["Pt", "24h", 0, 0.3204, 0.3204], ["Al", "8c", 0.25, 0.25, 0.25]], "relaxed_in": "r²SCAN", "starting_structure": "a measured one from the Crystallography Open Database", "slab": {"atoms": 69, "thickness_A": 11.6, "surface_cell": {"a": 8.22, "b": 13.42, "gamma": 90.0}}}, "ground_state": {"method": "r²SCAN", "program": "dft", "energy_above_hull_meV_per_atom": 0, "magnetic_order": "none"}, "run_times": {"this_property": ["The learned potential PET-OMat, first guess at the structure, which DFT may not use (23 atoms): 12 s on 4 vCPUs (AMD EPYC).", "The learned potential PET-OMat, screening and relaxations of candidate slabs, 4 runs: from 66 s (at most 112 atoms, 1 face) to 2.6 min (at most 112 atoms, 5 faces) on 16 vCPUs, summing to 7.0 min.", "r²SCAN relaxation in a fixed cell, 5 runs (cell with vacuum): from 57 s (46 atoms, 25 k-points, 5 steps) to 2.2 min (69 atoms, 15 k-points, 5 steps) on 16 vCPUs (AMD EPYC), summing to 7.2 min.", "r²SCAN single point, 9 runs: from 46 s (23 atoms, 490 k-points) to 2.5 min (69 atoms, 35 k-points, cell with vacuum) on 16 vCPUs (AMD EPYC), summing to 14 min.", "Together these used 7.5 vCPU-hours.", "These runs were for 5 cuts of its faces together."]}}